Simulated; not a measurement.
{"material": "amorphous Ge₃₀S₅₀Se₂₀", "nominal_atomic_percent": {"Ge": 30.0, "S": 50.0, "Se": 20.0}, "how_its_cells_were_made": "A learned potential (a NEP) cooled 6 melts of about 100 atoms (starting temperature 1200 K) at 0.7 K/ps, under 0.3 GPa, and another, PET-MAD, annealed them. VASP, in r²SCAN+rVV10 without spin, then relaxed each glass's atoms and volume at 0 K. The melts were cooled under a load, which was chosen to bring six trial glasses near their measured densities. So fast a quench leaves more disorder than a real glass has, and the composition may really crystallise or unmix.", "cell": "Number 1 of 6. One cell's values scatter about the glass's.", "atoms_in_the_cell": {"Ge": 30, "S": 50, "Se": 20}, "structure": {"method": "A learned potential's quench, last relaxed in r²SCAN+rVV10 by our DFT code.", "cubic_cell_side_angstrom": 14.148, "positions_angstrom": {"Ge": [[13.21, 6.03, 3.03], [5.81, 1.64, 7.94], [4.95, 13.09, 6.83], [3.17, 5.78, 0.79], [8.78, 9.72, 0.48], [10.68, 0.87, 12.8], [2.57, 5.83, 4.23], [2.75, 2.59, 2.49], [6.89, 7.74, 12.52], [12.12, 12.2, 4.33], [10.63, 3.71, 3.49], [9.96, 6.85, 4.7], [13.88, 11.08, 6.97], [11.75, 4.01, 12.06], [11.26, 13.15, 6.94], [9.08, 12.05, 12.87], [2.64, 10.78, 6.91], [0.89, 0.14, 1.01], [2.34, 13.75, 12.6], [5.15, 3.01, 0.09], [3.43, 8.26, 12.08], [13.89, 4.14, 10.02], [10.0, 14.02, 10.18], [5.14, 5.04, 7.26], [5.46, 1.63, 11.73], [11.98, 6.79, 8.73], [5.06, 10.61, 4.57], [7.53, 9.17, 3.79], [9.91, 6.96, 10.84], [5.2, 6.33, 9.9]], "S": [[0.12, 9.19, 12.89], [8.14, 1.36, 3.04], [1.37, 0.95, 3.05], [10.5, 10.36, 13.34], [9.32, 1.71, 11.24], [12.75, 3.84, 2.83], [9.44, 13.83, 0.04], [13.18, 10.34, 4.98], [13.92, 5.72, 8.45], [0.43, 6.27, 4.8], [3.11, 9.65, 5.03], [6.96, 2.12, 13.35], [7.3, 11.24, 13.94], [4.66, 12.81, 4.62], [11.43, 7.37, 3.08], [3.92, 3.1, 12.35], [12.78, 14.01, 5.51], [7.83, 6.98, 4.02], [4.47, 1.51, 1.59], [7.5, 3.27, 3.08], [3.32, 3.72, 4.32], [6.88, 10.05, 5.75], [13.71, 5.03, 12.08], [11.8, 8.1, 10.54], [1.39, 13.26, 10.59], [10.13, 8.32, 6.38], [6.14, 5.75, 11.85], [11.75, 13.5, 11.5], [12.22, 11.69, 8.34], [10.33, 0.63, 8.12], [13.9, 6.62, 0.96], [11.92, 3.06, 10.05], [11.77, 2.53, 13.76], [8.24, 8.49, 10.9], [5.71, 9.75, 2.62], [1.95, 12.47, 0.3], [6.27, 3.28, 6.47], [4.55, 11.21, 7.99], [8.05, 7.61, 0.31], [5.2, 9.07, 13.13], [3.96, 4.62, 9.14], [10.0, 5.78, 8.93], [12.11, 8.0, 6.83], [3.92, 8.15, 9.92], [6.58, 6.52, 8.17], [10.26, 4.78, 5.44], [6.57, 2.33, 9.91], [1.05, 9.56, 7.92], [1.36, 1.43, 13.4], [2.0, 9.94, 12.49]], "Se": [[9.91, 12.17, 5.27], [12.66, 14.08, 1.13], [12.47, 11.94, 2.0], [7.11, 13.9, 7.27], [2.48, 6.23, 12.72], [10.13, 1.45, 4.09], [4.69, 13.55, 12.01], [3.64, 0.75, 7.64], [8.44, 12.29, 10.58], [4.03, 6.67, 5.94], [0.0, 0.75, 10.25], [9.94, 5.43, 12.67], [13.9, 8.9, 0.88], [3.02, 7.4, 2.47], [1.37, 12.72, 6.48], [1.56, 4.07, 1.12], [1.42, 2.59, 9.47], [9.04, 4.29, 1.82], [5.41, 5.11, 1.12], [9.43, 10.11, 2.73]]}}, "density": {"method": "The volume that VASP's r²SCAN+rVV10 gave after the learned potential's quench.", "known_error": "It was about 4% under the measured density in 32 chalcogenide glasses and films.", "g_per_cm3": 3.14}, "thermal_conductivity": {"method": "Calculated by the harmonic theory of Allen and Feldman, in r²SCAN+rVV10 without spin, by our plane-wave PAW DFT code. That relaxed the cell's atoms again at its volume, to 0.003 eV/Å, and found its force constants by perturbation theory, at 300 eV and Γ. They were interpolated to 4×4×4 wavevectors, with the long-ranged forces of the Born charges. A mode's diffusivity sums its couplings to the others by the heat flux, and we gave that sum's delta function a Gaussian's standard deviation of 0.58 meV, which is four spacings of the lower half of the modes. The modes have Bose–Einstein statistics, and the structure is frozen at every temperature. Anharmonicity, the long free paths of sound waves, any electrons' heat and a film's interfaces are left out.", "known_error": "It usually reads low, and it failed its check on changes. For about 35 chalcogenide glasses and films at room temperature, it gave a median of about 0.75 of the measured value, and 0.6 to 1.15 for eight in ten. Most bulk selenides read about 0.7, as did Ge₂Sb₂Te₅, the best-measured film, while one laboratory's films and two Te-rich glasses mostly read high. It followed the changes among bulk Ge–Ga–Se glasses, but among like tellurides it did worse than assuming none. Other temperatures are unchecked, and many such glasses soften or crystallise below 600 K.", "at_300_k_w_per_m_k": 0.164, "along_x_y_and_z_at_300_k_w_per_m_k": [0.173, 0.15, 0.168], "by_temperature_w_per_m_k": {"100 K": 0.134, "150 K": 0.148, "200 K": 0.156, "250 K": 0.161, "300 K": 0.164, "400 K": 0.167, "500 K": 0.168, "600 K": 0.169}}, "dielectric_response": {"method": "Perturbation theory in r²SCAN+rVV10 by our DFT code, on one shifted k-point, with the ions' part from the harmonic modes at Γ. One soft mode can dominate that part in a cell.", "known_error": "These weren't checked against measurements, and defect levels in a quenched cell's gap can inflate them. In 99 chalcogenide cells the electronic constant was a median 6% above that of a method in VASP, and the static one 9%.", "electronic_dielectric_constant": 4.91, "static_dielectric_constant": 6.46, "mean_born_charges_e": {"Ge": 2.45, "S": -1.19, "Se": -0.7}}, "run_times": ["r²SCAN+rVV10 relaxation, perturbation theory with a field and Allen–Feldman sums in our DFT code (100 atoms): 740 s on 16 vCPUs (AMD EPYC)."]}